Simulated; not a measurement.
{"formula": "Rb2Cu2TiS4", "space_group": "P4_2/mcm", "property": "point defect", "of": {"defect": "Cu vacancy"}, "method": {"name": "HSE06 supercell at one k-point, with the atoms held where r²SCAN left them after a search in PBEsol, and corrected for its size", "program": "VASP 6.6.1, with our DFT code for the band gap and the permittivities, and pydefect 0.10.1 for the correction"}, "notes": ["Charges from +1 to −1 were calculated, in a supercell of 72 atoms whose images lie 11.2 Å apart. There, at one mean-value k-point, away from Γ, VASP relaxed five defect structures with PBEsol, and then, with r²SCAN, the best at each charge that the defect held. A relaxation stops, often at its first step in the second functional, once it is predicted to gain under 4 meV more in the first or 8 meV in the second, and that gain is counted. One that runs out of steps may have up to 50 meV left. The size correction (after Kumagai and Oba) uses a static permittivity of 7.1 to 8.1 by axis.", "The remaining notes are on the crystal's structure and ground state.", "r²SCAN puts Cu's and Ag's filled d levels too high, so such a compound's gap is typically 0.6 to 1.1 eV too narrow, and can close."], "caution": "Some of these results are doubtful; see the notes after them.", "values": {"host_band_gap_eV": 2.64, "stable_charges": [0, -1], "transition_levels": [{"charges": "0/-1", "above_valence_band_eV": null, "below_conduction_band_eV": null}]}, "structure": {"cell": {"a": 5.591, "c": 13.294}, "sites": [["Rb", "4i", 0.2611, 0.2611, 0], ["Cu", "4e", 0, 0.5, 0.25], ["Ti", "2b", 0, 0, 0.25], ["S", "8o", 0.2387, 0.2387, 0.3454]], "relaxed_in": "r²SCAN", "starting_structure": "a measured one from the Crystallography Open Database"}, "ground_state": {"method": "r²SCAN", "program": "our DFT code", "energy_above_hull_meV_per_atom": 0, "magnetic_order": "none"}, "notes_on_the_results": {"notes": ["VASP then ran HSE06 on two of the defect's structures and on the perfect cell, with the atoms held. Those are the states that were stable in r²SCAN or might become so, and the hybrid hasn't tested any other charge. The valence-band top is the perfect cell's highest level, moved by r²SCAN's step from its k-point to the true top, and the gap of 2.6 eV is HSE06's by our DFT code.", "A carrier is widely spread in the hybrid. In so small a cell its exchange with itself and the size correction then make its level too deep, so that isn't settled. In our tests such acceptors came out 0.15 to 0.35 eV deeper than measured.", "As the Fermi level rises through the gap, the defect's charge goes from 0 to −1. (0/−1) isn't settled, and came out 0.30 eV above the valence-band top and 2.34 eV below the conduction-band bottom. No positive state was found to be stable in the gap.", "Counting from the valence-band top, the study from r²SCAN's energies, in the same gap, has (0/−1) at 0.13 eV.", "At a charge of −1, its 4 nearest S (at first 2.35 Å away) move about 0.1 Å outwards, and its 2 nearest Ti (at first 2.80 Å away) move by under 0.05 Å on average. At a charge of 0, with one unpaired electron, its 4 nearest S (at first 2.35 Å away) move about 0.15 Å outwards, and its 2 nearest Ti (at first 2.80 Å away) move about 0.05 Å inwards.", "At a charge of 0 a carrier has a wide orbital, which in so small a cell gains up to 0.08 eV too much by exchange with itself, so it may be bound that much less.", "HSE06 often makes so wide a gap too narrow, by a few tenths of an eV or, in the widest, by over 2 eV, so levels may lie further from one edge or both than is given, and one just inside the true gap may be missed."], "on_the_method": {"known_error": "This sort of defect wasn't checked systematically, but donors' levels deeper than 0.1 eV were 0.3 eV from measured ones on average, and anion vacancies' 0.5 eV."}}, "run_times": {"this_property": ["Our DFT code, r²SCAN single point (18 atoms, 32 k-points): 9 s on 4 vCPUs (AMD EPYC).", "Our DFT code, HSE06 single point with band energies (18 atoms, 32 k-points, bands at 1 k-point): 68 s on 16 vCPUs (Intel Xeon).", "Our DFT code, r²SCAN single point with band energies (18 atoms, 64 k-points, bands at 4 k-points): 28 s on 4 vCPUs (Intel Xeon).", "Our DFT code, r²SCAN DFPT Γ-point phonons, permittivity and Born charges with their ground state (18 atoms, 32 k-points, further k-points of its own for the field's response): 53 s on 16 vCPUs (Intel Xeon).", "pydefect, finite-size charge corrections, 9 runs: 2 to 3 s each on 4 vCPUs (AMD EPYC), summing to 20 s.", "Its runs, timed or not, include those on the perfect crystal, and the semilocal search for the defect's structures."]}}